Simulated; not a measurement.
{"formula": "ScFeRh2Sb2", "space_group": "Pmn2_1", "property": "relaxed structure and formation energy", "method": {"name": "r²SCAN", "program": "dft", "known_error": "On magnetic metals in our tests, it missed measured formation enthalpies by 0.08 eV per atom and volumes by 2% on average. Its competing phases and elements may have used any of our builds. Put on one zero, their energies agreed within 0.13 meV per atom in nine of ten, but about one magnetic run in fifty ended in another state."}, "notes": ["A learned potential took the relaxation's first steps, and DFT finished it. No distortion of lower symmetry was looked for, except any that an order of spins or orbitals brings, so the crystal may be unstable against one.", "The values with spin–orbit coupling rest on a further run, with no atom moved and the spins started along c. All the others leave it out.", "The hull is built from a list of measured and predicted phases of these elements, in the same method. Most of those were relaxed by a learned potential and then loosely by DFT, which in a few left the potential's cell as it was.", "In our tests the cohesive energies of 22 transition metals missed by 0.4 eV per atom on average, and a compound carries its elements' errors in proportion.", "The states at the Fermi level are averaged over about 0.1 eV.", "A label such as Rh1 counts that element's sites, in the structure's order.", "Our list of phases has no other structure of this formula, so none was compared.", "r²SCAN puts the magnetic metals Cr, Fe and Co too low in energy beside many of their compounds, so one that has been made can seem unstable, most of all where that element is among its competing phases. In our tests, the formation energies of CoSb, Co₂P, Zr₂Co, HfCo₂, FeGe, FeSi and Cr₃Si lay about 0.1 to 0.2 eV per atom above measured ones, but those of Pt's alloys with Cr or Fe (CrPt₃, FePt, FePt₃ and Fe₃Pt) lay about as far below.", "r²SCAN can give a metal moments that are too large, or that the real one lacks, and can choose the wrong order."], "values": {"formation_energy_eV_per_atom": -0.655, "energy_above_hull_meV_per_atom": 48, "cohesive_energy_eV_per_atom": 4.77, "band_gap_eV": 0.0, "states_at_fermi_level_per_eV_per_atom": 0.32, "unenhanced_sommerfeld_coefficient_mJ_per_K2_per_mol_of_atoms": 0.76, "density_g_per_cm3": 7.85, "volume_Å3_per_atom": 19.4, "magnetic_order": "ferromagnetic", "kind_of_order_is_decided_in_this_method": true, "net_moment_μB_per_formula_unit": 3.04, "formation_energy_with_spin_orbit_eV_per_atom": -0.651, "band_gap_with_spin_orbit_eV": 0.0, "states_at_fermi_level_with_spin_orbit_per_eV_per_atom": 0.33, "dimensions_of_bonding": 3, "is_polar": true, "nearest_neighbours_Å": {"Fe–Rh": 2.52, "Rh–Sb": 2.61, "Sc–Rh": 2.7}, "neighbours": {"Sc": "4 Rh (2 at 2.70, 1 at 2.73 and 1 at 2.80 Å) and 6 Sb (4 at 3.07, 1 at 3.08 and 1 at 3.10 Å)", "Fe": "4 Rh (1 at 2.52, 1 at 2.57 and 2 at 2.65 Å) and 6 Sb at 2.97 to 3.21 Å", "Rh1": "3 Fe (1 at 2.57 and 2 at 2.65 Å), 4 Sb (1 at 2.61 and 3 at 2.65 Å) and 1 Sc at 2.80 Å", "Rh2": "1 Fe at 2.52 Å, 4 Sb (1 at 2.66, 2 at 2.68 and 1 at 2.77 Å) and 3 Sc (2 at 2.70 and 1 at 2.73 Å)", "Sb1": "4 Rh (1 at 2.65, 2 at 2.68 and 1 at 2.77 Å), 4 Sc (2 at 3.07, 1 at 3.08 and 1 at 3.10 Å) and 2 Fe at 3.09 Å", "Sb2": "4 Rh (1 at 2.61, 2 at 2.65 and 1 at 2.66 Å), 4 Fe (1 at 2.97, 2 at 3.06 and 1 at 3.21 Å) and 2 Sc at 3.07 Å"}, "lowest_mixture_of_other_formulas": [{"formula": "ScRhSb", "space_group": "F-43m", "share_of_atoms": 0.5, "formation_energy_eV_per_atom": -1.05, "structure_is_from": "OQMD"}, {"formula": "Fe3Rh", "space_group": "P4/mmm", "share_of_atoms": 0.222, "formation_energy_eV_per_atom": -0.165, "structure_is_from": "Alexandria"}, {"formula": "RhSb2", "space_group": "P2_1/c", "share_of_atoms": 0.167, "formation_energy_eV_per_atom": -0.505, "structure_is_from": "the Materials Project"}, {"formula": "RhSb", "space_group": "Pnma", "share_of_atoms": 0.111, "formation_energy_eV_per_atom": -0.524, "structure_is_from": "the Materials Project"}], "energy_above_that_mixture_meV_per_atom": 48}, "structure": {"cell": {"a": 4.394, "b": 8.581, "c": 6.176}, "sites": [["Sc", "2a", 0, 0.1244, 0], ["Fe", "2a", 0, 0.621, 0.0096], ["Rh", "2a", 0, 0.387, 0.2695], ["Rh", "2a", 0, 0.8598, 0.2467], ["Sb", "2a", 0, 0.1263, 0.4985], ["Sb", "2a", 0, 0.6262, 0.5295]], "relaxed_in": "r²SCAN", "before_relaxation": {"source": "a calculated one from the Open Quantum Materials Database", "space_group": "Pmn2_1", "cell": {"a": 4.42, "b": 8.598, "c": 6.201}, "sites": [["Sc", "2a", 0, 0.1243, 0], ["Fe", "2a", 0, 0.6213, 0.0087], ["Rh", "2a", 0, 0.3866, 0.2687], ["Rh", "2a", 0, 0.8596, 0.2466], ["Sb", "2a", 0, 0.1265, 0.4986], ["Sb", "2a", 0, 0.6254, 0.5301]]}}, "notes_on_the_results": {"notes": ["The formation energy is relative to hcp Sc (ferromagnetic in r²SCAN, unlike the real metal; the moments lower that metal by about 40 meV per Sc atom), ferromagnetic bcc Fe, fcc Rh and rhombohedral Sb."]}, "run_times": {"relaxation_and_ground_state": ["The learned potential PET-OMat, first guess at the structure, which DFT may not use (12 atoms): 8 s on 4 vCPUs (AMD EPYC).", "r²SCAN single point, 2 runs (12 atoms): 29 s (210 k-points, light settings) and 42 s (54 k-points, spin-polarised) on 4 vCPUs (Intel Xeon).", "r²SCAN single point, 14 runs (spin-polarised): from 15 s (12 atoms, 210 k-points, light settings) to 2.4 min (48 atoms, 56 k-points, light settings) on 16 vCPUs, summing to 15 min.", "r²SCAN relaxation (12 atoms, 180 k-points, spin-polarised, 5 steps): 22 s on 16 vCPUs (AMD EPYC).", "r²SCAN single point with band energies, 2 runs (12 atoms, 384 k-points, spin-polarised): 61 s (bands at 22 k-points) and 2.7 min (bands at 192 k-points) on 16 vCPUs (Intel Xeon).", "r²SCAN single point with density of states (12 atoms, 108 k-points, 864-point k-mesh for the density of states, spin-polarised): 67 s on 16 vCPUs (Intel Xeon).", "r²SCAN+SOC single point with density of states (12 atoms, 108 k-points, 864-point k-mesh for the density of states): 2.7 min on 16 vCPUs (Intel Xeon).", "Together these used 6.1 vCPU-hours."]}}